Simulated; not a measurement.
{"material": "amorphous Y₂O₃ on Ga₂AsP", "family": "amorphous insulators on silicon, germanium and other cubic channels", "design": {"channel": "Ga2AsP", "host": "Y", "guest": null, "share": 0.4, "nitrogen": 0}, "what": "one periodic stack of amorphous Y₂O₃ and Ga₂AsP(001), with two interfaces", "formula": "Ga48Y48As20O84P20", "method": "A stack is periodic, with two abrupt interfaces on Ga₂AsP(001), and has no native oxide, interlayer, hydrogen or fixed charge. Both of the channel's faces end in Ga. The insulator has just enough extra anions to take the electrons of the faces' cut bonds. The channel is an unstrained, ordered cell of eight atoms, and not a random alloy. The insulator was melted and quenched between the faces by the learned potential PET-MAD, with every mass set to 25 u, under restraints that keep the channel whole, its back bonds free of anions, the anions apart and the film unpolarised. Then r²SCAN relaxed it for up to about eight steps at one k-point, with the channel's inner planes held, and lined up the two sides by the potentials at their atoms. The insulator's edges are medians over 6 cells of the glass alone, which PET-MAD quenched and r²SCAN relaxed. They are from PBE0 with 1/ε∞ of exact exchange, in one snapshot of PET-MAD's zero-point and 300 K vibrations. The channel's edges are HSE06's at r²SCAN's lattice, with the valence edge raised as spin–orbit coupling raises r²SCAN's. The code is our DFT code, but for the channel's lattice and spin–orbit shift and the glass's ε∞, which are VASP's.", "check_against_measurements": {"summary": "This method failed its check, against internal photoemission from one group on 12 channels and photoemission from seven groups on silicon. Between channels, a change in the insulator's conduction edge over the channel's valence edge was 0.68 eV off (root mean square), where 0.5 was allowed and predicting no change gives 0.70. A change of insulator was 0.69 eV off for electrons, against 0.64, and 0.87 for holes, against 0.92. Without silica, both were about twice as far off as predicting no change. Against internal photoemission, the conduction edges of insulators other than silica lay 0.5 eV too low on silicon, on average, and 0.5 eV too high on germanium. Barriers for holes were 0.7 eV too high on average, and Al₂O₃'s and HfO₂'s on silicon 0.9 to 2.3 eV too high. Nine of the alloy channels weren't compared, SiGe among them. The channel's gap, which the barrier for electrons subtracts, is unchecked, as are the density, the permittivity and the bonds.", "properties": {}}, "caveats": ["The potential feels no long-range field, and it sets where the ions near the interface end up, and so the interface's dipole. Melting eight pairs again in r²SCAN moved their mean barriers by up to 0.7 eV, and the standard errors leave that out.", "A stack has a gap if r²SCAN gives it over 0.3 eV at its one k-point. The others are averaged in, and the mean is unsound if they are the majority.", "By our own rule, a cell is partly crystallised if its cations' strongest Bragg peak is over half a perfect crystal's. Glassy ones have 0.15 to 0.4 of it, and some lie between.", "The hybrid's gaps of these glasses can miss those of real films by about 2 eV either way. Silica's is 9.9 eV against a measured 8.9 (Afanas'ev and Stesmans, 2000)."], "this_stack": {"electron_barrier_ev": 1.236, "hole_barrier_ev": 2.413, "r2scan_gap_at_one_k_point_ev": 1.873}, "mean_of_all_stacks": {"electron_barrier_ev": 1.359, "hole_barrier_ev": 2.289, "percent_with_a_gap": 100.0}, "partly_crystallised": false, "strongest_bragg_peak_of_the_cations": 0.413, "mean_atom_of_the_channel_faces": {"bonds_to_insulator_anions": 2.0, "bonds_to_insulator_cations": 0.0, "bonds_along_the_face": 0.0, "share_with_under_four_bonds": 0.062}, "largest_force_left_ev_angstrom": 0.032, "quench_ps": 13.8, "structure_from_learned_potential": {"lattice_angstrom": [[11.115, 0.0, 0.0], [0.0, 11.115, 0.0], [0.0, 0.0, 32.23]], "sites_fractional": [["Ga", 0.0084, 0.003, 0.4251], ["Ga", 0.233, 0.2136, 0.426], ["Ga", 0.0028, 0.4687, 0.429], ["Ga", 0.2895, 0.7837, 0.4331], ["Ga", 0.5551, 0.9408, 0.4441], ["Ga", 0.7559, 0.2886, 0.4423], ["Ga", 0.4987, 0.4859, 0.4224], ["Ga", 0.79, 0.8123, 0.435], ["P", 0.131, 0.3646, 0.3851], ["As", 0.3941, 0.1097, 0.3926], ["P", 0.1389, 0.8751, 0.3884], ["As", 0.3796, 0.632, 0.3874], ["P", 0.6373, 0.3738, 0.3879], ["As", 0.8645, 0.1361, 0.3921], ["P", 0.645, 0.8743, 0.3833], ["As", 0.8827, 0.631, 0.3972], ["Ga", 0.9988, 0.2452, 0.3447], ["Ga", 0.2538, 0.0071, 0.3456], ["Ga", 0.0093, 0.7499, 0.3473], ["Ga", 0.2468, 0.5015, 0.3441], ["Ga", 0.5002, 0.2445, 0.346], ["Ga", 0.7509, 0.0113, 0.344], ["Ga", 0.5126, 0.7534, 0.3436], ["Ga", 0.7539, 0.5098, 0.3465], ["P", 0.125, 0.125, 0.3018], ["As", 0.375, 0.375, 0.3018], ["P", 0.125, 0.625, 0.3018], ["As", 0.375, 0.875, 0.3018], ["P", 0.625, 0.125, 0.3018], ["As", 0.875, 0.375, 0.3018], ["P", 0.625, 0.625, 0.3018], ["As", 0.875, 0.875, 0.3018], ["Ga", 0.0044, 0.0, 0.2587], ["Ga", 0.2456, 0.25, 0.2587], ["Ga", 0.0044, 0.5, 0.2587], ["Ga", 0.2456, 0.75, 0.2587], ["Ga", 0.5044, 0.0, 0.2587], ["Ga", 0.7456, 0.25, 0.2587], ["Ga", 0.5044, 0.5, 0.2587], ["Ga", 0.7456, 0.75, 0.2587], ["P", 0.125, 0.375, 0.2155], ["As", 0.375, 0.125, 0.2155], ["P", 0.125, 0.875, 0.2155], ["As", 0.375, 0.625, 0.2155], ["P", 0.625, 0.375, 0.2155], ["As", 0.875, 0.125, 0.2155], ["P", 0.625, 0.875, 0.2155], ["As", 0.875, 0.625, 0.2155], ["Ga", 0.0044, 0.25, 0.1724], ["Ga", 0.2456, 0.0, 0.1724], ["Ga", 0.0044, 0.75, 0.1724], ["Ga", 0.2456, 0.5, 0.1724], ["Ga", 0.5044, 0.25, 0.1724], ["Ga", 0.7456, 0.0, 0.1724], ["Ga", 0.5044, 0.75, 0.1724], ["Ga", 0.7456, 0.5, 0.1724], ["P", 0.125, 0.125, 0.1293], ["As", 0.375, 0.375, 0.1293], ["P", 0.125, 0.625, 0.1293], ["As", 0.375, 0.875, 0.1293], ["P", 0.625, 0.125, 0.1293], ["As", 0.875, 0.375, 0.1293], ["P", 0.625, 0.625, 0.1293], ["As", 0.875, 0.875, 0.1293], ["Ga", 0.0052, 0.0012, 0.0855], ["Ga", 0.2402, 0.2536, 0.0869], ["Ga", 0.0038, 0.5004, 0.0833], ["Ga", 0.2433, 0.7545, 0.0846], ["Ga", 0.5051, 0.9958, 0.0862], ["Ga", 0.7474, 0.2497, 0.0859], ["Ga", 0.5034, 0.5009, 0.0863], ["Ga", 0.7499, 0.7432, 0.0833], ["P", 0.1287, 0.3772, 0.0395], ["As", 0.3567, 0.1126, 0.0473], ["P", 0.1229, 0.8804, 0.0389], ["As", 0.3764, 0.6291, 0.0422], ["P", 0.6154, 0.3644, 0.0444], ["As", 0.8822, 0.1311, 0.0414], ["P", 0.6225, 0.8714, 0.0411], ["As", 0.8736, 0.6121, 0.0346], ["Ga", 0.0239, 0.2408, 0.995], ["Ga", 0.2289, 0.0289, 0.9925], ["Ga", 0.9833, 0.7752, 0.9962], ["Ga", 0.2729, 0.4845, 0.9979], ["Ga", 0.4645, 0.2481, 0.0066], ["Ga", 0.7627, 0.9877, 0.0035], ["Ga", 0.5251, 0.7224, 0.9965], ["Ga", 0.7126, 0.4874, 0.9956], ["O", 0.6089, 0.7259, 0.8274], ["O", 0.4886, 0.7577, 0.5559], ["O", 0.2639, 0.7326, 0.8777], ["O", 0.4544, 0.0436, 0.5294], ["Y", 0.6793, 0.7521, 0.537], ["O", 0.6799, 0.2847, 0.4935], ["Y", 0.8129, 0.9095, 0.6216], ["O", 0.8598, 0.4202, 0.5747], ["O", 0.6072, 0.0852, 0.4636], ["O", 0.6277, 0.6123, 0.9711], ["Y", 0.0158, 0.039, 0.8265], ["O", 0.6203, 0.5018, 0.6162], ["Y", 0.5133, 0.6665, 0.6172], ["O", 0.7164, 0.5639, 0.5228], ["Y", 0.5011, 0.1339, 0.7588], ["O", 0.2348, 0.5633, 0.95], ["O", 0.6649, 0.8272, 0.4732], ["O", 0.5962, 0.9087, 0.7616], ["Y", 0.121, 0.2382, 0.8976], ["Y", 0.8525, 0.594, 0.6178], ["O", 0.1586, 0.0495, 0.6907], ["O", 0.8555, 0.8701, 0.9789], ["O", 0.8978, 0.3658, 0.46], ["O", 0.9026, 0.5686, 0.6843], ["O", 0.3476, 0.7682, 0.7565], ["O", 0.4789, 0.5221, 0.8888], ["Y", 0.1285, 0.6882, 0.5889], ["O", 0.7232, 0.3978, 0.946], ["Y", 0.6757, 0.3036, 0.8268], ["O", 0.0833, 0.5263, 0.6257], ["Y", 0.1606, 0.9593, 0.6255], ["O", 0.8397, 0.3355, 0.868], ["Y", 0.0678, 0.2626, 0.497], ["O", 0.4691, 0.993, 0.8717], ["O", 0.3552, 0.0474, 0.7962], ["Y", 0.1668, 0.6772, 0.7839], ["O", 0.9818, 0.0145, 0.5969], ["O", 0.2449, 0.7832, 0.6343], ["O", 0.2462, 0.5168, 0.8144], ["O", 0.7194, 0.2008, 0.5791], ["O", 0.6886, 0.3692, 0.694], ["Y", 0.3951, 0.1752, 0.8548], ["O", 0.4902, 0.1753, 0.9565], ["O", 0.7119, 0.7367, 0.607], ["O", 0.5012, 0.7469, 0.6801], ["O", 0.1604, 0.305, 0.6664], ["O", 0.7885, 0.9206, 0.5489], ["Y", 0.221, 0.4057, 0.6037], ["O", 0.9632, 0.071, 0.7594], ["Y", 0.5738, 0.9294, 0.6893], ["Y", 0.5078, 0.4245, 0.6776], ["Y", 0.3657, 0.429, 0.7698], ["O", 0.0995, 0.2971, 0.5622], ["O", 0.2632, 0.2836, 0.4785], ["Y", 0.3542, 0.8689, 0.5253], ["O", 0.1224, 0.7748, 0.721], ["O", 0.7072, 0.0545, 0.9554], ["Y", 0.55, 0.7132, 0.7608], ["O", 0.1351, 0.1445, 0.9676], ["Y", 0.0801, 0.4699, 0.6931], ["O", 0.8133, 0.647, 0.8863], ["Y", 0.0145, 0.1833, 0.7069], ["Y", 0.9292, 0.7559, 0.7055], ["Y", 0.2714, 0.5179, 0.8814], ["Y", 0.9816, 0.9321, 0.533], ["Y", 0.8673, 0.865, 0.9115], ["O", 0.7543, 0.6775, 0.7477], ["O", 0.6563, 0.1066, 0.7147], ["Y", 0.6941, 0.2016, 0.6588], ["O", 0.0574, 0.2288, 0.8302], ["Y", 0.4868, 0.1222, 0.5905], ["O", 0.4782, 0.2927, 0.5521], ["Y", 0.6026, 0.674, 0.8997], ["Y", 0.6347, 0.929, 0.8351], ["Y", 0.7938, 0.481, 0.7332], ["Y", 0.7809, 0.0016, 0.7554], ["Y", 0.2467, 0.7604, 0.9428], ["O", 0.8914, 0.193, 0.6554], ["O", 0.9568, 0.771, 0.6364], ["O", 0.3085, 0.3156, 0.891], ["O", 0.4056, 0.0226, 0.7087], ["Y", 0.986, 0.402, 0.8148], ["O", 0.1657, 0.8761, 0.5549], ["O", 0.4012, 0.2896, 0.7229], ["O", 0.6754, 0.117, 0.8026], ["O", 0.3673, 0.536, 0.6445], ["Y", 0.7907, 0.196, 0.9179], ["O", 0.1453, 0.886, 0.8043], ["Y", 0.4647, 0.2249, 0.4907], ["O", 0.0816, 0.4803, 0.481], ["O", 0.2256, 0.5388, 0.7293], ["Y", 0.3184, 0.1743, 0.6752], ["O", 0.4724, 0.776, 0.9451], ["O", 0.6268, 0.0128, 0.6301], ["O", 0.6729, 0.8675, 0.8989], ["O", 0.9586, 0.294, 0.9449], ["O", 0.8319, 0.8857, 0.8157], ["O", 0.4008, 0.8897, 0.457], ["O", 0.3117, 0.9489, 0.9528], ["O", 0.5008, 0.5312, 0.7385], ["Y", 0.2453, 0.9419, 0.7455], ["Y", 0.3059, 0.6866, 0.6911], ["Y", 0.2736, 0.5187, 0.4948], ["O", 0.1113, 0.1135, 0.4512], ["Y", 0.904, 0.5207, 0.5195], ["O", 0.3967, 0.3851, 0.9824], ["O", 0.7825, 0.4554, 0.7996], ["O", 0.2624, 0.7117, 0.4833], ["O", 0.0431, 0.7709, 0.9423], ["O", 0.9107, 0.0482, 0.8879], ["Y", 0.9301, 0.2203, 0.5889], ["Y", 0.8145, 0.678, 0.8146], ["Y", 0.5189, 0.9818, 0.9375], ["O", 0.4777, 0.2914, 0.8059], ["O", 0.9159, 0.9025, 0.4608], ["O", 0.2038, 0.072, 0.8693], ["O", 0.9493, 0.6792, 0.5539], ["O", 0.9866, 0.6062, 0.7894], ["O", 0.4504, 0.4404, 0.4722], ["O", 0.9274, 0.1306, 0.5208], ["Y", 0.8977, 0.4732, 0.9118], ["O", 0.244, 0.5488, 0.5583], ["O", 0.6005, 0.235, 0.8836], ["Y", 0.7292, 0.0943, 0.5189], ["O", 0.7971, 0.9023, 0.6928], ["Y", 0.2915, 0.9122, 0.8495], ["O", 0.9741, 0.3628, 0.7383], ["Y", 0.5134, 0.3639, 0.9264], ["Y", 0.6525, 0.3933, 0.5589], ["O", 0.4924, 0.2496, 0.6441], ["O", 0.3082, 0.0804, 0.6143], ["O", 0.0683, 0.4445, 0.8791]]}, "structure_after_r2scan": {"lattice_angstrom": [[11.115, 0.0, 0.0], [0.0, 11.115, 0.0], [0.0, 0.0, 32.23]], "sites_fractional": [["Ga", 0.0044, 0.9996, 0.4258], ["Ga", 0.2261, 0.2126, 0.4262], ["Ga", 0.9985, 0.4656, 0.43], ["Ga", 0.2835, 0.776, 0.4329], ["Ga", 0.5503, 0.9301, 0.4453], ["Ga", 0.7517, 0.2871, 0.442], ["Ga", 0.4967, 0.4853, 0.4246], ["Ga", 0.7876, 0.8072, 0.4347], ["P", 0.127, 0.3642, 0.3854], ["As", 0.3897, 0.1093, 0.3933], ["P", 0.1363, 0.8737, 0.3886], ["As", 0.3783, 0.6287, 0.3873], ["P", 0.6337, 0.3746, 0.3881], ["As", 0.862, 0.1338, 0.3926], ["P", 0.6434, 0.8733, 0.3836], ["As", 0.882, 0.629, 0.3971], ["Ga", 0.9971, 0.2437, 0.3448], ["Ga", 0.2519, 0.0058, 0.3459], ["Ga", 0.0087, 0.7489, 0.3472], ["Ga", 0.2453, 0.4996, 0.3442], ["Ga", 0.4985, 0.2433, 0.3466], ["Ga", 0.7492, 0.0099, 0.3439], ["Ga", 0.5118, 0.752, 0.3439], ["Ga", 0.7521, 0.5089, 0.3467], ["P", 0.125, 0.125, 0.3018], ["As", 0.375, 0.375, 0.3018], ["P", 0.125, 0.625, 0.3018], ["As", 0.375, 0.875, 0.3018], ["P", 0.625, 0.125, 0.3018], ["As", 0.875, 0.375, 0.3018], ["P", 0.625, 0.625, 0.3018], ["As", 0.875, 0.875, 0.3018], ["Ga", 0.0044, 0.0, 0.2587], ["Ga", 0.2456, 0.25, 0.2587], ["Ga", 0.0044, 0.5, 0.2587], ["Ga", 0.2456, 0.75, 0.2587], ["Ga", 0.5044, 0.0, 0.2587], ["Ga", 0.7456, 0.25, 0.2587], ["Ga", 0.5044, 0.5, 0.2587], ["Ga", 0.7456, 0.75, 0.2587], ["P", 0.125, 0.375, 0.2155], ["As", 0.375, 0.125, 0.2155], ["P", 0.125, 0.875, 0.2155], ["As", 0.375, 0.625, 0.2155], ["P", 0.625, 0.375, 0.2155], ["As", 0.875, 0.125, 0.2155], ["P", 0.625, 0.875, 0.2155], ["As", 0.875, 0.625, 0.2155], ["Ga", 0.0044, 0.25, 0.1724], ["Ga", 0.2456, 0.0, 0.1724], ["Ga", 0.0044, 0.75, 0.1724], ["Ga", 0.2456, 0.5, 0.1724], ["Ga", 0.5044, 0.25, 0.1724], ["Ga", 0.7456, 0.0, 0.1724], ["Ga", 0.5044, 0.75, 0.1724], ["Ga", 0.7456, 0.5, 0.1724], ["P", 0.125, 0.125, 0.1293], ["As", 0.375, 0.375, 0.1293], ["P", 0.125, 0.625, 0.1293], ["As", 0.375, 0.875, 0.1293], ["P", 0.625, 0.125, 0.1293], ["As", 0.875, 0.375, 0.1293], ["P", 0.625, 0.625, 0.1293], ["As", 0.875, 0.875, 0.1293], ["Ga", 0.0045, 0.0016, 0.0855], ["Ga", 0.2395, 0.2533, 0.0868], ["Ga", 0.0028, 0.5008, 0.0832], ["Ga", 0.2435, 0.7543, 0.0848], ["Ga", 0.5023, 0.9975, 0.0866], ["Ga", 0.747, 0.2504, 0.0868], ["Ga", 0.5024, 0.5026, 0.087], ["Ga", 0.7491, 0.743, 0.0829], ["P", 0.1263, 0.3759, 0.0401], ["As", 0.3556, 0.1124, 0.0474], ["P", 0.1239, 0.8802, 0.0402], ["As", 0.3754, 0.6276, 0.0425], ["P", 0.6161, 0.3672, 0.0463], ["As", 0.8787, 0.1328, 0.0421], ["P", 0.6175, 0.8714, 0.0423], ["As", 0.8714, 0.6099, 0.0347], ["Ga", 0.0189, 0.2407, 0.9954], ["Ga", 0.2258, 0.0282, 0.9931], ["Ga", 0.9842, 0.7727, 0.998], ["Ga", 0.2718, 0.4811, 0.9987], ["Ga", 0.4735, 0.2478, 0.0096], ["Ga", 0.7583, 0.987, 0.0061], ["Ga", 0.523, 0.7231, 0.997], ["Ga", 0.7063, 0.4864, 0.9952], ["O", 0.5954, 0.721, 0.8267], ["O", 0.4767, 0.7554, 0.556], ["O", 0.2548, 0.729, 0.8791], ["O", 0.4205, 0.0412, 0.5291], ["Y", 0.6668, 0.7465, 0.5368], ["O", 0.6746, 0.279, 0.4928], ["Y", 0.7982, 0.9049, 0.6208], ["O", 0.8505, 0.4148, 0.5746], ["O", 0.5955, 0.0716, 0.4684], ["O", 0.6276, 0.6156, 0.9722], ["Y", 0.0012, 0.0323, 0.8255], ["O", 0.603, 0.4929, 0.6153], ["Y", 0.5006, 0.6594, 0.6166], ["O", 0.7062, 0.5585, 0.524], ["Y", 0.4868, 0.1284, 0.7577], ["O", 0.2299, 0.5621, 0.9516], ["O", 0.6611, 0.814, 0.4724], ["O", 0.5819, 0.9023, 0.7605], ["Y", 0.1017, 0.229, 0.8967], ["Y", 0.8426, 0.5899, 0.6168], ["O", 0.1425, 0.0433, 0.6911], ["O", 0.8544, 0.8674, 0.9854], ["O", 0.892, 0.3636, 0.4607], ["O", 0.8874, 0.5632, 0.6839], ["O", 0.3345, 0.7622, 0.7559], ["O", 0.4656, 0.5185, 0.8912], ["Y", 0.1188, 0.6821, 0.5883], ["O", 0.7126, 0.3944, 0.9464], ["Y", 0.6608, 0.2951, 0.8265], ["O", 0.0701, 0.5225, 0.6259], ["Y", 0.1443, 0.951, 0.6261], ["O", 0.8259, 0.3293, 0.8685], ["Y", 0.061, 0.2586, 0.4976], ["O", 0.4563, 0.9886, 0.8713], ["O", 0.341, 0.0413, 0.7955], ["Y", 0.1543, 0.6698, 0.784], ["O", 0.9683, 0.0088, 0.5972], ["O", 0.2302, 0.776, 0.6353], ["O", 0.2461, 0.5184, 0.8153], ["O", 0.7142, 0.1962, 0.5796], ["O", 0.6735, 0.3614, 0.6924], ["Y", 0.3777, 0.1674, 0.8529], ["O", 0.5162, 0.171, 0.9617], ["O", 0.6987, 0.7304, 0.6069], ["O", 0.4886, 0.7395, 0.6797], ["O", 0.1436, 0.2999, 0.6665], ["O", 0.777, 0.9155, 0.5487], ["Y", 0.2085, 0.4017, 0.6047], ["O", 0.9475, 0.0672, 0.7591], ["Y", 0.558, 0.9241, 0.6882], ["Y", 0.4926, 0.4157, 0.6767], ["Y", 0.3541, 0.4244, 0.7694], ["O", 0.0911, 0.2927, 0.5628], ["O", 0.2559, 0.2824, 0.4788], ["Y", 0.3387, 0.8621, 0.5249], ["O", 0.1058, 0.7652, 0.7214], ["O", 0.7205, 0.0319, 0.9521], ["Y", 0.5382, 0.7071, 0.7598], ["O", 0.1283, 0.1418, 0.9688], ["Y", 0.0651, 0.4658, 0.6933], ["O", 0.7908, 0.6255, 0.8841], ["Y", 0.9996, 0.1789, 0.7067], ["Y", 0.9134, 0.7508, 0.7044], ["Y", 0.2583, 0.5131, 0.8821], ["Y", 0.9706, 0.9259, 0.5332], ["Y", 0.8496, 0.8907, 0.9181], ["O", 0.7434, 0.6703, 0.7483], ["O", 0.6405, 0.1008, 0.7133], ["Y", 0.6794, 0.1949, 0.6568], ["O", 0.0442, 0.2221, 0.8294], ["Y", 0.4674, 0.1133, 0.5899], ["O", 0.4738, 0.2815, 0.5516], ["Y", 0.5938, 0.6675, 0.8992], ["Y", 0.6212, 0.9223, 0.8337], ["Y", 0.7765, 0.4735, 0.7321], ["Y", 0.7657, 0.9966, 0.7541], ["Y", 0.2408, 0.7598, 0.9437], ["O", 0.8766, 0.1853, 0.6556], ["O", 0.9435, 0.7678, 0.6364], ["O", 0.2989, 0.3074, 0.8926], ["O", 0.39, 0.0159, 0.7085], ["Y", 0.9661, 0.3942, 0.8149], ["O", 0.1517, 0.8679, 0.5559], ["O", 0.3855, 0.283, 0.7227], ["O", 0.6593, 0.1103, 0.8017], ["O", 0.3525, 0.5295, 0.645], ["Y", 0.7723, 0.202, 0.9203], ["O", 0.1322, 0.8791, 0.8043], ["Y", 0.4537, 0.2149, 0.4907], ["O", 0.0737, 0.4776, 0.4824], ["O", 0.211, 0.5318, 0.7303], ["Y", 0.3017, 0.1674, 0.6752], ["O", 0.468, 0.7755, 0.9461], ["O", 0.6107, 0.0069, 0.6288], ["O", 0.6626, 0.8634, 0.8976], ["O", 0.9479, 0.2919, 0.9462], ["O", 0.8176, 0.8841, 0.8145], ["O", 0.3971, 0.8772, 0.4575], ["O", 0.3106, 0.9496, 0.9537], ["O", 0.4891, 0.5247, 0.7374], ["Y", 0.2312, 0.9342, 0.7452], ["Y", 0.2934, 0.6784, 0.6911], ["Y", 0.2667, 0.5127, 0.4952], ["O", 0.1064, 0.111, 0.4517], ["Y", 0.8937, 0.5156, 0.5193], ["O", 0.3934, 0.3772, 0.9842], ["O", 0.7674, 0.4429, 0.7981], ["O", 0.2505, 0.7054, 0.4831], ["O", 0.0386, 0.7775, 0.9438], ["O", 0.9059, 0.0585, 0.8889], ["Y", 0.9219, 0.2153, 0.5897], ["Y", 0.8024, 0.6744, 0.8152], ["Y", 0.5147, 0.9772, 0.9364], ["O", 0.4641, 0.2853, 0.8054], ["O", 0.9113, 0.899, 0.4614], ["O", 0.1915, 0.0652, 0.869], ["O", 0.9382, 0.6725, 0.5547], ["O", 0.9758, 0.5975, 0.7946], ["O", 0.4454, 0.4367, 0.4736], ["O", 0.9224, 0.1258, 0.5216], ["Y", 0.8862, 0.4695, 0.9115], ["O", 0.2364, 0.5431, 0.5589], ["O", 0.586, 0.2273, 0.8836], ["Y", 0.7258, 0.0936, 0.5195], ["O", 0.7799, 0.8956, 0.692], ["Y", 0.2792, 0.9055, 0.8488], ["O", 0.9592, 0.3587, 0.738], ["Y", 0.4933, 0.3544, 0.9254], ["Y", 0.6437, 0.3875, 0.558], ["O", 0.4742, 0.2415, 0.6434], ["O", 0.2915, 0.0723, 0.6152], ["O", 0.0573, 0.4357, 0.8791]]}, "definitions": "The barrier for holes is the channel's valence edge less the insulator's, and that for electrons is the insulator's conduction edge less the channel's. By our own rule, the glass's valence edge passes over one filled level for every 20 anions, which in oxides usually puts it 0.2 to 0.7 eV under the highest, and with nitrogen can put it further. Its conduction edge passes over up to as many empty levels that are spread over fewer than ten atoms.", "run_times": ["r²SCAN and HSE06 on the channel's crystal in our DFT code (8 atoms): 49 s on 16 vCPUs (AMD EPYC).", "melt, quench and vibrations of the glass with PET-MAD, 6 runs (100 atoms): 794 to 1,457 s each on 4 vCPUs (AMD EPYC, Intel Xeon).", "r²SCAN relaxation of the glass in our DFT code, 6 runs (100 atoms): 71 to 793 s each on 16 vCPUs (AMD EPYC, Intel Xeon).", "levels of the glass in our DFT code, once with HSE06 and twice with dielectric-dependent PBE0, 6 runs (100 atoms): 268 to 374 s each on 16 vCPUs (AMD EPYC, Intel Xeon).", "melt and quench of the insulator on the channel with PET-MAD, 10 runs (220 atoms): 635 to 1,402 s each on 16 vCPUs (AMD EPYC, Intel Xeon).", "r²SCAN relaxation of the stack in our DFT code, 10 runs (220 atoms): 168 to 568 s each on 16 vCPUs (AMD EPYC, Intel Xeon)."]}